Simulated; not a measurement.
{"material": "amorphous SiO₂/largely crystalline HfO₂ with an oxide layer of 50% B and 50% Ca", "family": "dipole layers between amorphous silica and largely crystalline hafnia", "design": {"dopant": "Ca", "codopant": "B", "share": 50}, "added_cations_1e14_per_cm2": {"B": 3.63, "Ca": 3.63}, "method": "Learned potentials made this structure. NEP89 quenched the two films, and PET-MAD relaxed them, and then, with every mass set to 25 u, melted the middle of the stack at 5000 K, held it at 3200 K for 4.5 ps, cooled it to 1400 K in 9 ps and then to 100 K, and relaxed it. r²SCAN at 500 eV (PAW, Γ point, dipole correction) then relaxed it for up to 12 steps, towards 0.12 eV/Å. Atoms tagged 0 stayed where the potentials put them, and those tagged 2 moved as one body. The undoped stacks' and crystalline oxides' values were calculated beforehand in the DFT code, with the same PAW files. A threshold shift is the vacuum step of a blank, which is the same stack with a layer of HfO₂, less this stack's.", "check_against_measurements": "This method missed its check: for six elements, differences between mean shifts were 0.32 V off, where 0.25 was allowed and predicting no change gives 0.44. That supports a large change's direction, and not its size. The other quantities are unchecked. No measured shift was compared for B. No measured shift was compared for Ca.", "limits": "There is no silicon channel, gate metal or fixed charge, and the layer was put at the interface by hand. The potentials have no explicit long-range electrostatics. PET-MAD's energies favour large dipoles more than r²SCAN's do, so it probably exaggerates differences between layers. The slab's free faces can set its gap. The melt's height is fixed by an assumed volume for each oxide, which the added thickness mostly repeats.", "note": "This is one small glass. Its step scatters from glass to glass by 0.6 to 1.2 V, depending on the layer, so only the mean of many is a prediction. A state's shares are as the DFT code divides it among the atoms, and another division would give other shares.", "zero_of_the_shifts": "The blank only adds HfO₂ to HfO₂, which should shift nothing, yet its vacuum step lies 0.26 ± 0.05 V from that of the stack with no layer, for an unknown cause. So the zero of these shifts is unsure by about that much, and those from the blank were mostly more negative than the measured ones.", "threshold_shift_of_all_cells_V": {"mean": -0.657, "standard_error": 0.076, "cells": 128, "mean_from_the_stack_with_no_layer": -0.392}, "r2SCAN": {"vacuum_step_hafnia_less_silica_eV": -1.77, "slab_gap_eV": 3.882, "highest_filled_state_shares": {"O": 0.95, "Si": 0.04, "Hf": 0.0, "B": 0.0, "Ca": 0.01}, "lowest_empty_state_shares": {"O": 0.4, "Si": 0.0, "Hf": 0.59, "B": 0.0, "Ca": 0.0}, "threshold_shift_V": -0.616, "largest_force_left_eV_per_angstrom": 0.098, "dopants": {"B": {"effective_coordination_number": 2.96, "oxygen_bond_angstrom": 1.374, "share_of_its_oxygens_on_Si": 0.27, "share_of_its_oxygens_on_Hf": 0.45}, "Ca": {"effective_coordination_number": 4.75, "oxygen_bond_angstrom": 2.341, "share_of_its_oxygens_on_Si": 0.53, "share_of_its_oxygens_on_Hf": 0.53}}, "Si_O_Si_bridges": 42, "oxygens_on_one_Si": 11, "O_O_bonds": 0}, "structure_from_the_learned_potentials": {"cell_angstrom": [10.5, 10.5, 29.0], "elements": "O Si Si Si O O O Si O O O Si Si O Si O Si Si Si O Si O O Si O O O Si Si O O O O O Si O O Si O O Si O O O O Si O O Si O O O O Si O Si O O O Si Si O O Si O O O O O O O O Hf O O Hf O O O O Hf O O Hf Hf O Hf O O O Hf O Hf O O O O O Hf O Hf O O O Hf O O Hf O O Hf Hf O O Hf O O O O Hf Hf O O O O Hf O Hf O O Hf O O O Hf O O O Hf O Hf O O Hf O O O O B B Ca Ca O O O O Ca B Ca O B O", "tags": "111000111110010001101110010110011100010110000011001010110000011100100001212122111212211222111112212121112212111121222211221111222212112222221121111111111111111111", "positions_angstrom": [[2.072, 4.666, 11.608], [3.626, 4.438, 11.509], [5.522, 7.306, 9.702], [1.159, 3.825, 6.162], [6.919, 7.622, 6.178], [6.469, 1.469, 6.4], [10.36, 4.243, 10.211], [0.558, 4.045, 11.681], [1.229, 9.076, 15.007], [8.987, 1.198, 12.703], [5.824, 9.016, 9.802], [8.874, 3.632, 6.488], [10.361, 4.846, 8.663], [7.034, 2.354, 11.357], [3.841, 4.795, 5.966], [1.033, 4.197, 7.749], [7.846, 0.888, 7.077], [7.294, 9.702, 9.477], [3.649, 9.28, 10.305], [4.77, 3.497, 5.567], [10.473, 5.514, 14.381], [10.469, 0.587, 10.641], [1.184, 6.582, 14.159], [8.081, 8.376, 7.062], [1.217, 0.791, 8.399], [10.288, 4.753, 12.908], [1.856, 8.238, 7.58], [7.55, 0.974, 11.908], [0.859, 10.247, 9.612], [8.982, 2.022, 6.781], [10.392, 9.069, 9.032], [9.866, 0.03, 15.032], [6.269, 6.324, 10.682], [0.362, 4.591, 15.68], [2.26, 1.358, 7.296], [3.602, 4.779, 7.565], [3.718, 9.927, 8.79], [0.002, 1.037, 12.165], [2.317, 4.683, 5.374], [7.826, 10.169, 10.921], [5.016, 10.168, 13.023], [7.567, 8.204, 8.621], [1.594, 2.268, 6.148], [10.159, 4.002, 5.536], [4.715, 6.122, 5.645], [6.066, 3.047, 6.45], [5.531, 9.044, 16.119], [3.936, 7.647, 10.19], [0.318, 7.854, 8.056], [0.245, 6.421, 8.829], [2.021, 9.53, 10.486], [8.157, 9.908, 6.521], [1.321, 7.163, 16.753], [4.162, 3.597, 8.508], [0.84, 0.075, 13.168], [5.013, 7.954, 15.055], [7.372, 3.883, 5.926], [3.384, 2.216, 8.109], [7.768, 0.681, 8.662], [3.17, 9.232, 7.413], [5.41, 7.195, 6.654], [4.063, 3.933, 10.073], [4.677, 4.533, 12.607], [1.852, 7.571, 15.26], [5.585, 6.609, 8.169], [2.811, 0.039, 6.52], [3.437, 7.575, 15.126], [9.612, 7.793, 6.935], [8.996, 4.578, 7.81], [4.389, 8.449, 6.722], [5.712, 3.369, 8.022], [8.365, 8.602, 16.128], [4.15, 0.056, 23.197], [1.805, 1.706, 19.955], [5.623, 0.057, 21.812], [3.118, 10.477, 19.578], [2.858, 8.813, 23.57], [8.143, 7.055, 21.618], [6.739, 7.104, 17.99], [5.522, 1.449, 15.892], [0.395, 2.343, 18.672], [8.146, 3.556, 21.619], [1.273, 6.132, 19.485], [4.15, 3.556, 23.2], [6.734, 5.309, 22.104], [6.897, 10.46, 17.981], [0.518, 5.458, 17.742], [5.618, 7.057, 21.81], [0.051, 1.806, 23.62], [0.051, 8.808, 23.623], [5.553, 1.611, 18.041], [5.966, 6.66, 15.315], [7.848, 3.454, 19.375], [6.862, 1.727, 19.983], [9.042, 6.187, 14.614], [2.897, 0.057, 21.612], [5.298, 8.805, 23.626], [4.021, 5.382, 19.516], [9.402, 3.556, 23.201], [4.31, 8.823, 19.873], [1.484, 5.311, 22.098], [1.762, 8.925, 19.872], [8.216, 3.02, 15.351], [9.344, 8.97, 19.11], [1.488, 1.808, 22.097], [0.366, 7.06, 21.808], [7.508, 2.488, 17.534], [6.738, 1.806, 22.106], [9.325, 1.712, 19.706], [9.271, 6.525, 17.793], [5.512, 8.848, 18.182], [8.221, 7.218, 19.422], [5.622, 3.557, 21.813], [9.648, 3.999, 18.493], [1.487, 8.809, 22.096], [0.371, 0.058, 21.807], [0.049, 5.308, 23.623], [5.296, 5.308, 23.626], [0.365, 1.155, 17.201], [3.469, 3.414, 19.449], [9.4, 7.057, 23.2], [8.148, 0.05, 21.62], [7.323, 5.354, 19.943], [6.934, 8.783, 19.976], [1.743, 3.876, 18.368], [8.2, 0.037, 19.549], [2.895, 3.559, 21.616], [9.405, 0.054, 23.199], [8.109, 5.309, 23.574], [8.111, 1.809, 23.575], [2.979, 7.214, 19.492], [2.855, 5.313, 23.569], [4.214, 10.438, 17.91], [5.585, 3.643, 18.716], [6.736, 8.807, 22.103], [2.891, 7.066, 21.614], [0.37, 3.559, 21.808], [2.859, 1.81, 23.569], [4.147, 7.059, 23.198], [5.299, 1.806, 23.626], [5.316, 5.466, 17.749], [4.345, 1.633, 19.82], [8.109, 8.806, 23.576], [7.871, 6.763, 16.098], [3.669, 2.522, 17.522], [4.177, 7.245, 17.834], [4.192, 0.666, 14.007], [4.273, 10.103, 11.582], [7.632, 3.422, 16.47], [3.731, 3.294, 16.376], [10.344, 9.224, 17.02], [10.283, 2.294, 15.267], [0.717, 2.51, 12.179], [4.036, 4.609, 16.488], [6.544, 0.301, 13.05], [5.196, 8.659, 13.586], [7.409, 0.034, 15.479], [4.455, 1.545, 15.04], [6.799, 4.51, 11.807], [3.569, 2.613, 15.182], [0.422, 10.04, 14.384], [7.165, 4.713, 16.808]]}, "structure_after_r2SCAN": {"cell_angstrom": [10.5, 10.5, 29.0], "elements": "O Si Si Si O O O Si O O O Si Si O Si O Si Si Si O Si O O Si O O O Si Si O O O O O Si O O Si O O Si O O O O Si O O Si O O O O Si O Si O O O Si Si O O Si O O O O O O O O Hf O O Hf O O O O Hf O O Hf Hf O Hf O O O Hf O Hf O O O O O Hf O Hf O O O Hf O O Hf O O Hf Hf O O Hf O O O O Hf Hf O O O O Hf O Hf O O Hf O O O Hf O O O Hf O Hf O O Hf O O O O B B Ca Ca O O O O Ca B Ca O B O", "tags": "111000111110010001101110010110011100010110000011001010110000011100100001212122111212211222111112212121112212111121222211221111222212112222221121111111111111111111", "positions_angstrom": [[1.952, 4.735, 11.674], [3.511, 4.49, 11.5], [5.476, 7.311, 9.706], [1.159, 3.825, 6.162], [6.919, 7.622, 6.178], [6.469, 1.469, 6.4], [10.317, 4.234, 10.181], [0.446, 4.099, 11.67], [0.628, 9.225, 15.038], [8.783, 1.495, 12.532], [5.819, 8.991, 9.793], [8.874, 3.632, 6.488], [10.361, 4.846, 8.663], [6.735, 2.49, 11.28], [3.841, 4.795, 5.966], [1.033, 4.197, 7.749], [7.846, 0.888, 7.077], [7.26, 9.712, 9.475], [3.564, 9.307, 10.269], [4.77, 3.497, 5.567], [9.883, 5.657, 14.199], [10.356, 0.648, 10.561], [0.532, 6.793, 14.106], [8.081, 8.376, 7.062], [1.217, 0.791, 8.399], [9.991, 4.774, 12.799], [1.856, 8.238, 7.58], [7.315, 1.138, 11.821], [0.807, 10.277, 9.605], [8.982, 2.022, 6.781], [10.392, 9.069, 9.032], [9.277, 0.163, 14.784], [6.179, 6.334, 10.719], [-0.322, 4.768, 15.535], [2.26, 1.358, 7.296], [3.602, 4.779, 7.565], [3.718, 9.927, 8.79], [-0.202, 1.151, 12.06], [2.317, 4.683, 5.374], [7.673, 10.284, 10.936], [4.74, 10.417, 12.815], [7.567, 8.204, 8.621], [1.594, 2.268, 6.148], [10.159, 4.002, 5.536], [4.715, 6.122, 5.645], [6.066, 3.047, 6.45], [4.863, 9.31, 15.8], [3.886, 7.687, 10.196], [0.318, 7.854, 8.056], [0.245, 6.421, 8.829], [1.95, 9.555, 10.496], [8.157, 9.908, 6.521], [0.902, 7.292, 16.721], [4.162, 3.597, 8.508], [0.475, 0.121, 13.109], [4.417, 8.182, 14.752], [7.372, 3.883, 5.926], [3.384, 2.216, 8.109], [7.768, 0.681, 8.662], [3.17, 9.232, 7.413], [5.41, 7.195, 6.654], [3.903, 3.982, 10.052], [4.543, 4.562, 12.615], [1.303, 7.737, 15.174], [5.585, 6.609, 8.169], [2.811, 0.039, 6.52], [2.844, 7.786, 14.785], [9.612, 7.793, 6.935], [8.996, 4.578, 7.81], [4.389, 8.449, 6.722], [5.712, 3.369, 8.022], [7.751, 8.78, 15.794], [3.296, 0.332, 22.787], [0.97, 1.913, 19.571], [4.768, 0.333, 21.402], [2.314, 10.734, 19.181], [2.003, 9.09, 23.159], [7.288, 7.331, 21.208], [6.067, 7.388, 17.59], [4.918, 1.755, 15.584], [-0.435, 2.579, 18.339], [7.291, 3.832, 21.209], [0.545, 6.189, 19.343], [3.296, 3.833, 22.79], [5.88, 5.585, 21.693], [6.167, 10.708, 17.609], [-0.208, 5.644, 17.535], [4.763, 7.334, 21.4], [-0.803, 2.082, 23.21], [-0.804, 9.084, 23.212], [4.808, 1.861, 17.68], [5.343, 6.881, 15.043], [7.032, 3.745, 18.994], [6.047, 1.985, 19.574], [8.389, 6.245, 14.242], [2.042, 0.334, 21.201], [4.444, 9.081, 23.215], [3.277, 5.644, 19.092], [8.548, 3.832, 22.79], [3.465, 9.054, 19.5], [0.629, 5.587, 21.688], [0.931, 9.171, 19.352], [7.534, 3.288, 14.972], [8.556, 9.238, 18.84], [0.633, 2.084, 21.686], [-0.488, 7.336, 21.397], [6.84, 2.703, 17.162], [5.883, 2.083, 21.695], [8.518, 1.996, 19.41], [8.62, 6.826, 17.484], [4.76, 9.096, 17.851], [7.447, 7.498, 19.066], [4.768, 3.834, 21.403], [8.874, 4.291, 18.24], [0.632, 9.085, 21.685], [-0.483, 0.334, 21.396], [-0.806, 5.584, 23.212], [4.441, 5.584, 23.216], [-0.49, 1.354, 16.911], [2.704, 3.691, 19.057], [8.546, 7.333, 22.789], [7.294, 0.327, 21.209], [6.471, 5.644, 19.53], [6.119, 9.053, 19.583], [0.982, 4.041, 17.993], [7.428, 0.332, 19.183], [2.04, 3.835, 21.205], [8.55, 0.33, 22.789], [7.254, 5.585, 23.163], [7.257, 2.085, 23.164], [2.168, 7.459, 19.039], [2.0, 5.589, 23.159], [3.487, 10.695, 17.557], [4.856, 3.89, 18.327], [5.881, 9.083, 21.693], [2.036, 7.342, 21.203], [-0.485, 3.835, 21.397], [2.004, 2.086, 23.158], [3.293, 7.335, 22.788], [4.444, 2.083, 23.215], [4.643, 5.731, 17.384], [3.528, 1.903, 19.441], [7.254, 9.082, 23.166], [7.26, 6.957, 15.758], [2.949, 2.791, 17.111], [3.511, 7.498, 17.466], [3.796, 0.955, 13.626], [4.227, 10.371, 11.303], [6.965, 3.651, 16.12], [3.08, 3.562, 15.973], [9.672, 9.412, 16.863], [9.578, 2.467, 14.88], [0.608, 2.566, 12.164], [3.383, 4.877, 16.099], [6.294, 0.469, 12.981], [4.708, 8.874, 13.304], [6.819, 0.258, 15.317], [3.916, 1.845, 14.667], [6.707, 4.631, 12.024], [2.995, 2.876, 14.765], [-0.104, 10.16, 14.28], [6.535, 4.941, 16.52]]}, "run_times": ["melt and quench of 2 cells with the learned potential PET-MAD, 64 runs (162 atoms): 2,116 to 6,489 s each on 4 vCPUs (AMD EPYC, Intel Xeon).", "r²SCAN relaxation, 128 runs (162 atoms): 113 to 1,052 s each on 16 vCPUs (AMD EPYC, Intel Xeon).", "HSE06 single point, 4 runs (162 atoms): 430 to 796 s each on 16 vCPUs (AMD EPYC, Intel Xeon)."]}